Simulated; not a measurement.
{"material": "amorphous Sn₅₄Zn₄₆ oxide", "family": "amorphous oxide semiconductors", "design": {"base": "Zn", "second": "Sn", "second_percent": 54, "third": null, "third_percent": 0, "fourth": null, "fourth_percent": 0}, "nominal_atomic_percent": {"O": 60.63, "Sn": 21.26, "Zn": 18.11}, "method": "One cell of this glass, which learned potentials quenched from the melt and DFT then relaxed. One cell's values scatter about the glass's. Springs kept the hot anions from pairing. So fast a quench leaves more disorder than a real glass has, and the composition may really crystallise or unmix. VASP then calculated the cells in r²SCAN+rVV10 at one k-point, without spin. A cell counts as relaxed if no force is over 0.15 eV/Å. A learned potential proposes how the ions follow a strain or a field, and directions in which it slides are pinned. That can leave one cell's modulus a fifth too high. The moduli are Voigt's averages, an upper bound. Neighbours are counted within 1.32 times the cation's usual distance to its three nearest anions, and their means are over the cations. The mean bond length averages each kind of bond's median. The formation energy is from the elements' crystals and molecules, whose runs had their own cutoff and k-meshes, with no correction. The electrons' responses are plain r²SCAN's. ε∞ is from our DFT code, by perturbation theory on a 3×3×3 mesh, with the cells as VASP had relaxed them. The ions' part of κ is VASP's, with Born charges from a finite field at one k-point. The spectrum is VASP's, of independent electrons on a 3×3×3 mesh, with the empty bands raised by HSE06's shift. Tauc's line is fitted where α is 30,000 to 200,000 per cm, and no gap is given where it ends well below the cells' lowest transitions. The index is at 633 nm, from our DFT code's ε∞, with that spectrum's dispersion.", "check_against_measurements": {"summary": "Against measurements on dense films and bulk glasses of oxides and oxynitrides, this method's mean error, and its root-mean-square error in a change, were: density 1% low and 5% (45 cases); Young's modulus 18% low and 21% (29 cases); index 1% high and 3% (34 cases); dielectric constant κ 3% low and 37% (76 cases); Tauc gap 13% low and 23% (31 cases, and 1 with no value). Over amorphous materials of all sorts, they were 1% high and 2% for 50 bond lengths, and 1% high and 13% for 53 coordination numbers. No formation energy or thermal conductivity was compared. Those cases had ε∞ from VASP's finite field at one k-point, so the index and κ with our DFT code's ε∞ haven't been compared with measurements.", "properties": {"density": {"bar": "met", "least_change_taken_as_resolved": "12%"}, "Young's modulus": {"bar": "missed, with an error in a change of 21% (23% among films), against a bar of 11% and 64% for predicting no change", "least_change_taken_as_resolved": "26%"}, "refractive index": {"bar": "missed, with an error in a change of 4.1% among films, against a bar of 3.5% and 19% for predicting no change", "least_change_taken_as_resolved": "7%"}, "dielectric constant κ": {"bar": "missed, with an error in a change of 37% (45% among films), against a bar of 15% and 90% for predicting no change", "least_change_taken_as_resolved": "57%"}, "mean bond length": {"bar": "missed, with an error in a change of 2.7% among films, against a bar of 2% and 22% for predicting no change", "least_change_taken_as_resolved": "4%"}, "mean coordination number": {"bar": "missed, with an error in a change of 13% (15% among films), against a bar of 10% and 69% for predicting no change", "least_change_taken_as_resolved": "17%"}}}, "atoms_in_the_cell": {"O": 60, "Sn": 21, "Zn": 18}, "density_g_per_cm3": 6.313, "youngs_modulus_gpa": 111.084, "mean_coordination": 5.308, "mean_bond_length_angstrom": 2.045, "formation_energy_ev_per_atom": -1.674, "static_dielectric_constant": 15.01, "refractive_index": 2.144, "bulk_modulus_gpa": 102.669, "shear_modulus_gpa": 42.088, "electronic_dielectric_constant": 4.344, "hse06_gap_between_levels_at_gamma_ev": 2.22, "failures": [], "structure_from_the_learned_potential": {"cubic_cell_side_angstrom": 10.698, "positions_angstrom": {"O": [[6.077, 2.116, 4.359], [10.269, 10.42, 6.826], [9.706, 2.179, 5.758], [0.359, 7.136, 2.507], [8.212, 5.44, 8.807], [5.682, 7.988, 8.791], [4.949, 0.08, 6.578], [8.097, 7.706, 2.946], [10.198, 7.026, 10.158], [0.189, 2.213, 8.31], [10.589, 4.708, 6.692], [6.192, 5.126, 2.131], [9.887, 1.807, 2.98], [2.426, 6.023, 3.413], [1.0, 0.717, 1.439], [7.072, 3.005, 10.109], [5.406, 10.096, 3.356], [4.047, 3.506, 2.08], [8.023, 10.522, 3.924], [9.009, 0.787, 9.547], [10.178, 9.263, 0.978], [0.856, 4.953, 9.3], [1.504, 3.28, 3.164], [4.276, 2.775, 10.129], [3.43, 10.575, 0.52], [3.084, 0.988, 3.266], [4.861, 4.733, 4.696], [5.559, 7.381, 3.738], [9.869, 3.132, 0.254], [2.397, 4.346, 5.646], [9.154, 5.322, 1.261], [6.717, 8.227, 6.044], [1.637, 1.463, 5.753], [1.894, 2.655, 0.137], [8.033, 3.179, 7.357], [8.467, 8.691, 8.248], [0.343, 7.496, 5.381], [2.831, 3.279, 7.983], [1.163, 8.417, 7.751], [0.677, 10.36, 9.671], [4.908, 7.81, 0.995], [3.857, 7.01, 5.81], [3.125, 6.018, 8.563], [0.116, 10.335, 3.859], [2.482, 9.497, 5.43], [7.462, 2.974, 2.306], [3.197, 5.548, 0.47], [5.639, 5.47, 7.329], [9.779, 4.571, 3.933], [7.633, 0.357, 6.794], [7.761, 0.189, 1.32], [7.681, 7.527, 0.379], [5.463, 1.573, 1.314], [2.728, 0.434, 8.412], [7.435, 5.186, 5.136], [2.362, 7.93, 10.522], [5.438, 2.773, 7.495], [5.621, 5.234, 10.049], [2.552, 8.711, 2.513], [5.906, 0.232, 9.1]], "Sn": [[5.777, 3.657, 0.832], [6.704, 0.984, 2.833], [3.163, 4.219, 3.771], [4.327, 6.913, 9.952], [2.681, 4.203, 9.78], [1.123, 1.38, 3.61], [1.195, 3.184, 6.77], [8.982, 4.112, 5.758], [5.822, 6.421, 5.581], [9.383, 3.553, 2.239], [9.448, 7.411, 1.404], [6.613, 4.16, 8.498], [9.127, 1.411, 7.632], [0.271, 1.559, 10.292], [3.368, 1.73, 1.321], [9.728, 5.013, 10.019], [4.377, 1.43, 8.469], [6.394, 9.556, 7.6], [1.618, 9.615, 0.65], [6.487, 7.031, 1.929], [1.6, 10.399, 7.009]], "Zn": [[9.555, 9.488, 9.691], [2.103, 6.737, 1.576], [7.157, 1.01, 10.406], [3.604, 7.513, 3.898], [1.046, 8.683, 3.901], [6.251, 1.606, 6.136], [3.769, 4.931, 6.922], [2.146, 7.539, 6.329], [9.436, 10.61, 2.274], [1.258, 7.002, 9.155], [4.361, 9.499, 1.846], [6.443, 3.989, 3.825], [0.408, 5.963, 4.138], [7.495, 7.224, 9.186], [9.399, 0.319, 5.085], [6.981, 8.93, 4.205], [9.981, 8.36, 6.916], [4.034, 10.6, 4.758]]}}, "structure_relaxed_by_dft": {"cubic_cell_side_angstrom": 10.679, "positions_angstrom": {"O": [[6.048, 2.11, 4.346], [10.249, 10.406, 6.822], [9.726, 2.202, 5.762], [0.365, 7.106, 2.496], [8.201, 5.43, 8.78], [5.656, 7.984, 8.771], [4.936, 0.075, 6.565], [8.093, 7.693, 2.955], [10.168, 7.03, 10.134], [0.185, 2.214, 8.306], [10.553, 4.725, 6.721], [6.185, 5.115, 2.138], [9.868, 1.802, 2.98], [2.441, 6.035, 3.408], [1.018, 0.725, 1.446], [7.077, 3.011, 10.101], [5.396, 10.073, 3.347], [4.041, 3.508, 2.075], [8.004, 10.517, 3.925], [8.995, 0.78, 9.543], [10.177, 9.248, 0.99], [0.858, 4.947, 9.293], [1.502, 3.279, 3.125], [4.285, 2.793, 10.092], [3.431, 10.563, 0.507], [3.089, 0.999, 3.268], [4.84, 4.702, 4.726], [5.543, 7.362, 3.736], [9.865, 3.13, 0.261], [2.342, 4.351, 5.616], [9.142, 5.319, 1.26], [6.708, 8.217, 6.036], [1.648, 1.454, 5.735], [1.903, 2.638, 0.112], [8.02, 3.17, 7.351], [8.435, 8.678, 8.234], [0.314, 7.473, 5.368], [2.817, 3.249, 7.949], [1.154, 8.392, 7.726], [0.687, 10.335, 9.656], [4.905, 7.797, 0.991], [3.853, 7.007, 5.809], [3.129, 5.987, 8.532], [0.121, 10.317, 3.86], [2.477, 9.464, 5.399], [7.451, 2.957, 2.3], [3.193, 5.533, 0.469], [5.634, 5.466, 7.326], [9.77, 4.549, 3.94], [7.624, 0.357, 6.776], [7.742, 0.166, 1.317], [7.661, 7.52, 0.386], [5.448, 1.569, 1.3], [2.73, 0.399, 8.399], [7.422, 5.191, 5.122], [2.375, 7.919, 10.477], [5.431, 2.768, 7.483], [5.62, 5.237, 10.043], [2.534, 8.706, 2.487], [5.895, 0.233, 9.083]], "Sn": [[5.766, 3.654, 0.832], [6.685, 0.977, 2.823], [3.154, 4.224, 3.758], [4.311, 6.907, 9.928], [2.683, 4.194, 9.746], [1.125, 1.38, 3.602], [1.167, 3.173, 6.749], [8.962, 4.123, 5.765], [5.805, 6.414, 5.581], [9.364, 3.548, 2.237], [9.429, 7.404, 1.405], [6.599, 4.152, 8.489], [9.109, 1.405, 7.628], [0.266, 1.55, 10.278], [3.356, 1.73, 1.324], [9.709, 5.008, 9.998], [4.358, 1.429, 8.455], [6.387, 9.542, 7.587], [1.628, 9.592, 0.652], [6.476, 7.019, 1.937], [1.598, 10.363, 6.986]], "Zn": [[9.548, 9.454, 9.676], [2.098, 6.717, 1.562], [7.139, 1.006, 10.395], [3.595, 7.551, 3.899], [1.025, 8.654, 3.884], [6.242, 1.61, 6.12], [3.766, 4.889, 6.883], [2.128, 7.496, 6.308], [9.417, 10.587, 2.276], [1.253, 6.988, 9.123], [4.369, 9.485, 1.827], [6.424, 3.978, 3.823], [0.424, 5.935, 4.138], [7.464, 7.207, 9.175], [9.383, 0.332, 5.077], [6.981, 8.914, 4.206], [9.939, 8.334, 6.899], [4.03, 10.588, 4.75]]}}, "run_times": ["melt and quench on the learned potential PET-MAD-S 1.6, 2 runs (99 atoms): 8,709 to 11,891 s each on 4 vCPUs (AMD EPYC).", "r²SCAN response to a field in our DFT code, 4 runs (99 atoms): 26 to 34 s each on one H100."]}